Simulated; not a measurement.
{"formula": "Sc3PdGa3Ge2", "space_group": "P-62m", "property": "orbital make-up of the electronic states", "method": {"name": "r²SCAN, with Löwdin's projections of the states", "program": "our DFT code", "known_error": "In our tests on 61 crystals, our DFT code and VASP agreed within 0.05 eV on a centre and 1 point on a share nine times in ten, but another choice of orbitals often changes a share by 10 to 60% of itself, and typically moves a centre by 0.1 eV, or by 0.3 for an early metal's d and 0.7 for a metal's p."}, "notes": ["Our DFT code projects the states on free atoms' orbitals, made orthogonal by Löwdin's method, and our own script averages over energy, so counts and shares are approximate.", "A shell's centre is the mean energy of the middle 80% of its filled states, over all its element's atoms, and its marks are the means around their 10% and 90% points. Its count includes its share of the bonds, so a formally empty shell has one too.", "Energies are from the Fermi level, and states are counted down to −12 eV, or −17 for Sc 3d, Ga 4s, Ga 4p, Ge 4s and Ge 4p. A shell may have gaps between its marks, so its centre is a mean and needn't be a level. Weight in a distant band can pull a mark far out, and the centre too.", "Densities of states are of both spins, and are converged to about 5%, except beside narrow peaks and in dips. Those at the Fermi level are averaged over about 0.1 eV, so beside a steep edge they take in its tail.", "The rest of the states lies in shells that aren't named, such as most elements' outer s, or in no orbital, as between the atoms. Most metals' empty p shells aren't projected on, so their neighbours' counts and shares take in part of that weight.", "The d shell of Sc is wide enough to take in part of the neighbours' states, so its weight in the filled states and at the Fermi level can be too high."], "structure": {"cell": {"a": 6.682, "c": 4.053}, "sites": [["Sc", "3f", 0.4174, 0, 0], ["Pd", "1a", 0, 0, 0], ["Ga", "3g", 0.7577, 0, 0.5], ["Ge", "2d", "1/3", "2/3", 0.5]], "relaxed_in": "r²SCAN", "starting_structure": "a calculated one from the Alexandria database"}, "values": {"filled_shells": {"Sc 3d": {"electrons_per_atom": 1.9, "centre_eV": -2.36, "lower_mark_eV": -6.7, "upper_mark_eV": -0.3}, "Pd 4d": {"electrons_per_atom": 9.2, "centre_eV": -4.37, "lower_mark_eV": -5.7, "upper_mark_eV": -3.0}, "Ga 4s": {"electrons_per_atom": 1.1, "centre_eV": -7.48, "lower_mark_eV": -10.9, "upper_mark_eV": -2.5}, "Ga 4p": {"electrons_per_atom": 2.3, "centre_eV": -4.11, "lower_mark_eV": -9.3, "upper_mark_eV": -1.2}, "Ge 4s": {"electrons_per_atom": 1.3, "centre_eV": -9.51, "lower_mark_eV": -11.3, "upper_mark_eV": -4.8}, "Ge 4p": {"electrons_per_atom": 3.1, "centre_eV": -3.65, "lower_mark_eV": -7.3, "upper_mark_eV": -1.7}}, "states_at_the_fermi_level_per_eV_per_atom": 0.4, "mean_states_per_eV_per_atom_in_ranges_from_the_fermi_level": {"−1.5 to 0 eV": 0.28, "−0.3 to 0 eV": 0.44, "0 to 0.3 eV": 0.52, "0 to 1.5 eV": 0.64}, "shares_at_the_fermi_level_percent": {"Sc 3d": 56, "Ga 4p": 17, "Pd 4d": 7, "Ge 4p": 7, "Ga 4s": 5, "Ge 4s": 2, "the rest": 5}, "states_at_the_fermi_level_per_eV_per_atom_of_its_element": {"Sc 3d": 0.67, "Pd 4d": 0.26, "Ga 4s": 0.065, "Ga 4p": 0.21, "Ge 4s": 0.04, "Ge 4p": 0.13}}, "ground_state": {"method": "r²SCAN", "program": "our DFT code", "energy_above_hull_meV_per_atom": 0, "magnetic_order": "none"}, "notes_on_the_results": {"notes": ["Within 1.5 eV of the Fermi level the density of states, per eV and atom and averaged over about 0.1 eV, is highest (1.11) at +0.95 eV. It stays above half of that from +0.63 to +1.28 eV. Within 1.5 eV of the Fermi level it is lowest (0.14) at −0.85 eV."]}, "run_times": {"this_property": ["Our DFT code, r²SCAN single point with density of states (9 atoms, 324 k-points, 2,304-point k-mesh for the density of states): 23 s on 16 vCPUs (AMD EPYC)."]}}